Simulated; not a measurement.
{"formula": "Ti2AlN", "space_group": "P6_3/mmc", "property": "sound speeds, the Debye temperature, and rough estimates of the thermal conductivity", "method": {"name": "Christoffel's equation for sound, starting from the crystal as relaxed in LAK", "program": "VASP 6.6.1", "run_in": "LAK", "by_quantity": ["Debye temperature, longitudinal speed of sound, transverse speed of sound: LAK, from the elastic constants"], "in_general": "The elastic constants, from strained cells in the ground state's own method, give the speeds and the Debye temperature. Cahill's model gives the conductivity of a glass, and Slack's formula a rough one for the crystal, with no scattering calculated and the anharmonicity guessed from Poisson's ratio. In our test on 51 measured crystals, with r²SCAN's elastic constants, Slack's was typically off by a factor of 2.6, either way. The ground state's own program gives the stresses. Our own scripts fit the elastic constants to them, and apply the published formulas."}, "values": {"longitudinal_sound_speed_of_a_polycrystal_in_km/s": 8.98, "shear_sound_speed_of_a_polycrystal_in_km/s": 5.57, "Debye_mean_of_the_sound_speeds_in_km/s": 6.14, "highest_sound_speed_in_any_direction_in_km/s": 9.1, "lowest_sound_speed_in_any_direction_in_km/s": 5.25, "acoustic_impedance_of_a_polycrystal_in_MRayl": 38.4, "Debye_temperature_from_the_elastic_constants_in_K": 772, "least_lattice_thermal_conductivity_at_300_K_by_Cahill's_model_in_W/(m_K)": 1.43, "lattice_thermal_conductivity_at_300_K_by_Slack's_formula_in_W/(m_K)": null}, "structure": {"cell": {"a": 2.993, "c": 13.705}, "sites": [["Ti", "4f", "1/3", "2/3", 0.5862], ["Al", "2c", "1/3", "2/3", 0.25], ["N", "2a", 0, 0, 0]], "relaxed_in": "LAK", "starting_structure": "a calculated one from the Materials Project"}, "notes_on_the_results": {"notes": ["Sound, from the elastic constants by VASP's LAK: in a polycrystal 8.98 km/s lengthwise and 5.57 in shear, from a bulk modulus of 168 GPa, a shear modulus of 133 GPa and a density of 4.27 g/cm³. Its acoustic impedance is 38.4 MRayl.", "The three waves' speeds in km/s are 8.93, 5.76 and 5.62 along a; 8.61, 5.76 and 5.76 along c. Over all directions they range from 5.25 to 9.10.", "Debye temperature: 772 K, from a mean speed of 6.14 km/s, which is over the single crystal's directions and weights the slowest waves most.", "Cahill's model gives 1.43 W/(m K) at 300 K for the conductivity that its lattice would have as a glass, which is roughly the least that it could have.", "In LAK it is a metal, whose electrons carry and scatter heat, so Slack's estimate is left out."]}, "run_times": {"this_calculation": ["The learned potential PET-OMat, finite-difference Hessian to precondition DFT's relaxation, 4 runs (8 atoms): 12 to 13 s each on 4 vCPUs (AMD EPYC), summing to 51 s.", "VASP, LAK relaxation in a fixed cell for the elastic constants, 2 runs (8 atoms, 2,645 k-points, 3 steps): 3.4 to 8.2 min each on 16 vCPUs (AMD EPYC).", "VASP, LAK relaxation in a fixed cell for the elastic constants, 2 runs (8 atoms, 2,645 k-points): 24 min (4 steps) and 37 min (3 steps) on 32 vCPUs (AMD EPYC).", "Together these used 36 vCPU-hours."]}}